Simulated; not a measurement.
{"step": "Mo(CH2CHCH2)Cp(CO)2* → Mo(CH2CHCH2)(CO)2* + (Cp)*", "covered_by": "(Cp)*, 3 in the cell, or 1.7 a nm²", "abbreviations": {"Cp": "cyclopentadienyl, C5H5"}, "face": "Mo(110)", "about": "Part of a network of reactions for the thermal atomic layer deposition of Mo on itself. The slab was cut from the crystal at rev-vdW-DF2's lattice (a = 3.149 Å), and is 6.7 Å thick, with its lowest 50% of atoms held. In rev-vdW-DF2's tests of this slab with Cl, CO and an adatom, a finer k-mesh than the energies' moved an energy of adsorption by up to 0.03 eV (1.5%), a wider cell (where the site was the same) by 0.02 eV (0.8%), and more held layers by 0.02 eV (0.9%), where the percentages are of those energies' mean size. ", "method": "Plane-wave PAW DFT in our DFT code. rev-vdW-DF2 made the structures and vibrations, from starts that learned potentials proposed, and r²SCAN+rVV10, optB88-vdW and RPBE are single points on those structures. optB88-vdW is close kin to rev-vdW-DF2, so their agreement shows little. RPBE has no dispersion, so it binds large fragments too weakly, to the slab and to each other. A star marks what is adsorbed. Energies are electronic, with no zero-point energy unless they say so. PET-MAD ran with D3 dispersion. The slab is Mo100, with its lowest 50 atoms held, in a cell of 1.75 nm² by 25 Å, with a dipole correction. Its k-mesh is 2×2 shifted for structures and 3×3 for energies, which are extrapolated from a Gaussian smearing of 0.2 eV. Each energy had a search for lower electronic states. rev-vdW-DF2's also tested for a magnet, and the other methods have spin only where it found one. In a bond or a structure the slab's atoms are marked (s) and the layer's (l), and z is from the slab's highest atom under the layer alone. Atoms count as bonded within 1.22 times the sum of their covalent radii plus 0.1 Å, and hollows of different stacking aren't told apart. Wavenumbers are with the slab held still, so by the reduced mass the stretch of a bond to one of its atoms is too low, by up to about half where that atom is much the lighter. The layer is held still too, so the stretch of a heavy atom's bond to one of its light atoms can be several times too low. The layer's copies are spectators, and whatever the equation names is added to them. Every structure has that same count, which stay whole on the slab but are arranged anew, and its energy is taken against the layer alone, as its own search arranged it, which needn't be the lowest way. What is added can squeeze the spectators into the rest of a small cell, which can cost more than on a wide face at this coverage. Only a metal atom that is added, bare or in a complex, may bond to spectators, and not if one of its ligands is their like. Any other bond to one counts as another species, and so as another step. Whether such a layer would form, or last at a process's temperature, isn't tested here. Each reactant and product is at its lowest found, in a cell of its own with the whole layer. But Mo(CH2CHCH2)Cp(CO)2* was sought by landing the free molecule, so a lower form may lie behind a barrier. A path may pass through such a form, and the values still count from the given one.", "the_layer_alone_in_rev-vdW-DF2": {"copies_by_their_bonds": {"C to 1 Mo; C to 2 Mo (×4)": 3}}, "search": "The learned potential PET-MAD began 64 scans, tried tops in 96 further arrangements of the spectators, and refined the lowest. DFT tried 4 of its lowest paths, and a lower one may exist. Moves between sites, of the spectators too, are taken to be faster than the step.", "known_errors": ["Against 15 barriers of small molecules on Ru, Rh, Ir and NiAl, derived from measurements (three are those of functionals that match molecular beams, one of them RPBE), the mean absolute error was 0.41 eV (46% of the mean size) in rev-vdW-DF2, 0.50 (55%) in r²SCAN+rVV10, 0.35 (39%) in optB88-vdW and 0.16 (18%) in RPBE. On average rev-vdW-DF2 put the 7 from the gas 0.56 eV (77%) too low, the 5 splittings on the surface 0.29 eV (31%) too low and the 3 recombinations 0.28 eV (22%) too high. In rev-vdW-DF2, 29 differences between them of over 0.2 eV (0.87 on average) were 58% off, and 86% had the right sign. So rev-vdW-DF2 missed our pass mark (0.2 eV and 25%, with differences under 50% off and 85% right in sign). RPBE met it. Trends between faces are barely tested. No measured case had a halogen, a precursor or a large ligand, or was on Mo or a silicide.", "In all 26 whole reactions that were checked against tabulated enthalpies (of metal halides, carbonyls and RuO₄), all four methods put the way from the gaseous precursor to the film too far uphill, by a mean 1.6 to 1.9 eV a molecule (47% to 57% of the mean size). Their spread doesn't show this error, and how it's shared among the steps is unknown.", "That check is of clean faces. Among spectators only two values were checked, water's binding among O on Ru and CO's barrier to burning among O on Rh (with 0.44 of a layer, against the measured 0.5), and the mean absolute error was 0.18 eV (20% of the mean size) in rev-vdW-DF2, 0.33 (37%) in r²SCAN+rVV10, 0.18 (21%) in optB88-vdW and 0.27 (30%) in RPBE. These are too few for a pass.", "A lower arrangement may exist. A fragment that is no step's reactant has seldom had such a start.", "Of 161 random states and tops on covered faces, a search twice as long from another seed found one lower by over 0.1 eV for 29 (18%), by 1.12 eV at most, and only a higher one for 25. It found one for 1 of the 2 that had none.", "In 14 random cases with no spin in the narrower cells, VASP's r²SCAN+rVV10 gave the saddles' heights over their two ends within 0.008 eV of this program's on average (1.0% of their mean size), and 0.04 eV at worst."], "outcome": "On the lowest proposed path DFT couldn't converge this step's saddle, so the barrier is only an estimate, which may be too high or too low. The top is no stationary point: DFT relaxed it with its reacting coordinates held where PET-MAD's path was highest, and with springs on any other bond within the adsorbate that was about to part. Its distances from the slab were held too, as a first relaxation slid away from that point or was otherwise unsound. ", "top_above_the_reactants_eV": {"clean": {"rev-vdW-DF2": 1.44, "r²SCAN+rVV10": 1.61, "optB88-vdW": 1.37, "RPBE": 1.63}}, "top_above_the_free_molecule_eV": {"clean": {"rev-vdW-DF2": -3.73, "r²SCAN+rVV10": -4.14, "optB88-vdW": -3.48, "RPBE": -0.7}}, "entrance": "PET-MAD pressed the molecule through the layer onto the slab and lifted it off in several ways, and DFT relaxed only the highest point of the lowest one or two, with the height of its centre held and springs that keep its bonds from stretching far, which can raise it. A point whose layer then moved by over 0.8 Å is passed over, so the easiest way in may be lower. It lay 4.8 Å from the slab, and at -0.33 eV against the free molecule in rev-vdW-DF2. So no clear barrier over the gas was seen, but the potential may hide one further in.", "in_rev-vdW-DF2": {"apart": {"Mo(CH2CHCH2)Cp(CO)2*": "Mo to 4 Mo; C to 3 Mo (×3); H to 1 Mo; C to 1 Mo; C to 2 Mo; O to 1 Mo; O to 2 Mo"}, "at_the_top": {"bonds_to_the_slab_Å": {"Mo1–Mo(s)": [2.48, 2.67, 2.98, 3.02], "C2–Mo(s)": [2.34, 2.37, 2.41], "H3–Mo(s)": [2.08], "C5–Mo(s)": [2.18], "C7–Mo(s)": [2.33, 2.39], "H8–Mo(s)": [2.1], "C20–Mo(s)": [2.14, 2.25, 2.35], "O21–Mo(s)": [2.15, 2.44], "C22–Mo(s)": [2.12, 2.29, 2.37], "O23–Mo(s)": [2.15, 2.4]}, "own_bonds_Å": {"C2–H3": 1.16, "Mo1–C5": 2.44, "C2–C5": 1.49, "C5–C7": 1.45, "C7–H8": 1.15, "C10–C12": 1.42, "C12–C14": 1.43, "C14–C16": 1.41, "C10–C18": 1.41, "C16–C18": 1.42, "Mo1–C20": 2.09, "C20–O21": 1.36, "Mo1–C22": 2.07, "C22–O23": 1.36}, "bader_charge_e": -3.32, "bader_charges_e": {"Mo1": 0.82, "C2": -0.42, "C5": -0.31, "C7": -0.36, "C10": -0.08, "C12": -0.1, "C14": -0.1, "C16": -0.08, "C18": -0.08, "C20": -0.28, "O21": -1.07, "C22": -0.28, "O23": -1.08}, "work_function_eV": {"the_layer_alone": 3.71, "with_it": 4.58}, "wavenumbers_cm-1": "42i 22 27 53 83 107 130 149 175 184 189 207 212 263 308 319 336 351 355 361 412 424 449 470 478 508 574 580 648 659 670 680 688 698 704 752 814 824 924 949 956 970 992 999 1004 1030 1046 1061 1095 1120 1122 1212 1218 1247 1248 1304 1329 1410 1423 2358 2486 2730 2828 2976 3087 3097 3109 3116 3129", "to_the_nearest_spectators_Å": ["O21–H(l) 2.22", "O23–H(l) 2.26", "Mo1–H(l) 3.55"]}}, "notes": ["On the clean face, the reactants are still whole on both sides of the saddle, so it only changes how they're bound. "], "doubts": ["Some of these results are doubtful; see the notes after them."], "notes_on_the_results": {"doubts": ["In rev-vdW-DF2 2 of 4 starts of Mo(CH2CHCH2)Cp(CO)2* didn't stay as they were. The lowest of those became MoCp(CO)2* + CH2CHCH2*, 0.08 eV below the given state, which may be short-lived.", "On PET-MAD 19 of 112 starts of Mo(CH2CHCH2)Cp(CO)2* on the clean face broke up, so it may split as it lands. Its state is only the lowest that stayed whole."]}, "run_times": ["a search for a fragment's layers with the learned potential PET-MAD (190 atoms): 2,971 s on 16 vCPUs (AMD EPYC).", "anneals by molecular dynamics, and relaxations with a learned potential, and not DFT (130 atoms): 124 s on one shared H100.", "relaxations with a learned potential, and not DFT (130 atoms): 2 s on one shared H100.", "rev-vdW-DF2 relaxation of a slab in our DFT code, 4 runs (130 atoms): 155 to 189 s each on 16 vCPUs (AMD EPYC).", "rev-vdW-DF2 single point on a slab in our DFT code, with a search for lower electronic states, 2 runs (130 atoms): 88 to 773 s each on 16 vCPUs (AMD EPYC).", "a search for a fragment's poses with the learned potential PET-MAD (123 atoms): 1,533 s on 16 vCPUs (AMD EPYC).", "a search for a step's saddles with the learned potential PET-MAD, 2 runs (123 to 153 atoms): 3,701 to 9,129 s each on 16 vCPUs (AMD EPYC, Intel Xeon).", "a search for a fragment's poses among spectators with the learned potential PET-MAD (153 atoms): 2,327 s on 16 vCPUs (Intel Xeon).", "rev-vdW-DF2 search for a saddle and its ends in our DFT code, with the learned potential PET-MAD choosing the steps (153 atoms): 6,841 s on 16 vCPUs (Intel Xeon).", "r²SCAN+rVV10 single point on a slab in our DFT code, with a search for lower electronic states, 2 runs (130 to 153 atoms): 260 to 532 s each on 16 vCPUs (AMD EPYC).", "optB88-vdW single point on a slab in our DFT code, with a search for lower electronic states, 2 runs (130 to 153 atoms): 120 to 165 s each on 16 vCPUs (AMD EPYC).", "RPBE single point on a slab in our DFT code, with a search for lower electronic states, 2 runs (130 to 153 atoms): 71 to 272 s each on 16 vCPUs (AMD EPYC).", "rev-vdW-DF2 relaxation of a held top in our DFT code, with the learned potential PET-MAD choosing the steps (153 atoms): 640 s on 16 vCPUs (Intel Xeon).", "a run of our DFT code that needed more memory (153 atoms): 351 s on 16 vCPUs (AMD EPYC).", "rev-vdW-DF2 single point on a slab in our DFT code, with a search for lower electronic states (153 atoms): 524 s on 32 vCPUs (Intel Xeon).", "rev-vdW-DF2 force constants of an adsorbate by finite differences in our DFT code, 4 runs (153 atoms): 1,603 to 7,724 s each on 16 vCPUs (AMD EPYC, Intel Xeon)."]}